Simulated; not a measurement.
{"formula": "Sc2GaSi", "space_group": "Amm2", "property": "electric field gradients and quadrupole couplings", "method": {"name": "r²SCAN", "program": "dft", "known_error": "In our tests on 74 crystals, 83 quadrupole couplings of various elements lay typically 10% from the measured ones, and within 25% four times in five, though small ones can be far off."}, "notes": ["The gradients are for atoms at rest. Vzz is the tensor's principal value of largest size. A coupling is the size of eQVzz/h, for the isotope's tabulated quadrupole moment Q (Stone, IAEA, INDC(NDS)-0833, 2021). A site's number counts its element's sites in the structure's order."], "caution": "Some of these results are doubtful; see the notes after them.", "structure": {"cell": {"a": 3.765, "b": 4.029, "c": 10.028}, "sites": [["Sc", "2a", 0, 0, 0], ["Sc", "2b", 0.5, 0, 0.2772], ["Ga", "2a", 0, 0, 0.7191], ["Si", "2b", 0.5, 0, 0.5579]], "relaxed_in": "r²SCAN", "starting_structure": "a guess, made by putting other elements into a known structure and scaling its cell"}, "values": {"sites": {"Sc1": {"Vzz_1e21_V_per_m2": -0.7, "asymmetry": 0.87, "isotope": "45Sc", "quadrupole_coupling_size_MHz": 3.73, "highest_NQR_line_MHz": 0.734}, "Sc2": {"Vzz_1e21_V_per_m2": 0.8, "asymmetry": 0.57, "isotope": "45Sc", "quadrupole_coupling_size_MHz": 4.26, "highest_NQR_line_MHz": 0.881}, "Ga": {"Vzz_1e21_V_per_m2": -3.67, "asymmetry": 0.91, "Vzz_axis": "along b", "isotope": "69Ga", "quadrupole_coupling_size_MHz": 15.2, "highest_NQR_line_MHz": 8.57}, "Si": {"Vzz_1e21_V_per_m2": -1.57, "asymmetry": 0.35}}}, "ground_state": {"method": "r²SCAN", "program": "dft", "energy_above_hull_meV_per_atom": 0, "magnetic_order": "none"}, "notes_on_the_results": {"notes": ["By Löwdin's projections, Ga's p orbital along the axis of Vzz holds 1.02 electrons, and the two across it 0.85 each on average. These counts move charge from anions to cations, so they compare only between sites with like neighbours, and to about 0.03 electron. In our tests an imbalance of under 0.2 electron followed the gradient poorly.", "At Sc1, Sc2 and Si, a coarser mesh of k-points may change the gradient by up to a quarter, or by 0.04 × 10²¹ V/m² where it is small.", "Where the asymmetry is near 1, Vzz's sign and axis say little."]}, "run_times": {"this_property": ["r²SCAN single point with electric field gradients, 2 runs (4 atoms): 24 s (4,800 k-points) and 67 s (12,800 k-points) on 16 vCPUs (Intel Xeon).", "r²SCAN single point (4 atoms, 2,880 k-points): 53 s on 4 vCPUs (Intel Xeon).", "Together these used 28 vCPU-minutes."]}}